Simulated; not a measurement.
{"formula": "TiMnFeAl", "space_group": "F-43m", "property": "relaxed structure and formation energy", "method": {"name": "r²SCAN", "program": "dft", "known_error": "On magnetic metals in our tests, it missed measured formation enthalpies by 0.08 eV per atom and volumes by 2% on average. Its competing phases and elements may have used any of our builds. Put on one zero, their energies agreed within 0.13 meV per atom in nine of ten, but about one magnetic run in fifty ended in another state."}, "notes": ["A learned potential took the relaxation's first steps, and DFT finished it. No distortion of lower symmetry was looked for, except any that an order of spins or orbitals brings, so the crystal may be unstable against one.", "The hull is built from a list of measured and predicted phases of these elements, in the same method. Most of those were relaxed by a learned potential and then loosely by DFT, which in a few left the potential's cell as it was.", "In our tests the cohesive energies of 22 transition metals missed by 0.4 eV per atom on average, and a compound carries its elements' errors in proportion.", "The states at the Fermi level are averaged over about 0.1 eV.", "Our list of phases has no other structure of this formula, so none was compared.", "r²SCAN puts the magnetic metals Cr, Fe and Co too low in energy beside many of their compounds, so one that has been made can seem unstable, most of all where that element is among its competing phases. In our tests, the formation energies of CoSb, Co₂P, Zr₂Co, HfCo₂, FeGe, FeSi and Cr₃Si lay about 0.1 to 0.2 eV per atom above measured ones, but those of Pt's alloys with Cr or Fe (CrPt₃, FePt, FePt₃ and Fe₃Pt) lay about as far below.", "r²SCAN can give a metal moments that are too large, or that the real one lacks, and can choose the wrong order."], "structure": {"cell": {"a": 6.037}, "sites": [["Ti", "4a", 0, 0, 0], ["Mn", "4c", 0.25, 0.25, 0.25], ["Fe", "4d", 0.75, 0.75, 0.75], ["Al", "4b", 0.5, 0.5, 0.5]], "relaxed_in": "r²SCAN", "before_relaxation": {"source": "a calculated one from the Open Quantum Materials Database", "space_group": "F-43m", "cell": {"a": 5.835}, "sites": [["Ti", "4a", 0, 0, 0], ["Mn", "4c", 0.25, 0.25, 0.25], ["Fe", "4d", 0.75, 0.75, 0.75], ["Al", "4b", 0.5, 0.5, 0.5]]}}, "values": {"formation_energy_eV_per_atom": -0.31, "energy_above_hull_meV_per_atom": 5, "cohesive_energy_eV_per_atom": 4.35, "band_gap_eV": 0.0, "states_at_fermi_level_per_eV_per_atom": 0.43, "unenhanced_sommerfeld_coefficient_mJ_per_K2_per_mol_of_atoms": 1.0, "density_g_per_cm3": 5.6, "volume_Å3_per_atom": 13.75, "magnetic_order": "ferrimagnetic", "kind_of_order_is_decided_in_this_method": true, "net_moment_μB_per_formula_unit": 4.09, "dimensions_of_bonding": 3, "is_polar": false, "nearest_neighbours_Å": {"Mn–Al": 2.61, "Ti–Fe": 2.61}, "neighbours": {"Ti": "4 Fe at 2.61 Å, 4 Mn at 2.61 Å and 6 Al at 3.02 Å", "Mn": "4 Al at 2.61 Å, 4 Ti at 2.61 Å and 6 Fe at 3.02 Å", "Fe": "4 Ti at 2.61 Å, 4 Al at 2.61 Å and 6 Mn at 3.02 Å", "Al": "4 Mn at 2.61 Å, 4 Fe at 2.61 Å and 6 Ti at 3.02 Å"}, "lowest_mixture_of_other_formulas": [{"formula": "Ti2Fe3Al", "space_group": "P6_3/mmc", "share_of_atoms": 0.5, "formation_energy_eV_per_atom": -0.31, "structure_is_by_analogy": true}, {"formula": "Ti3Mn8Al5", "space_group": "I4/mmm", "share_of_atoms": 0.444, "formation_energy_eV_per_atom": -0.321, "structure_is_from": "our own calculations"}, {"formula": "MnAl", "space_group": "P4/mmm", "share_of_atoms": 0.056, "formation_energy_eV_per_atom": -0.324, "structure_is_from": "the Materials Project"}], "energy_above_that_mixture_meV_per_atom": 5}, "notes_on_the_results": {"notes": ["The formation energy is relative to ω-Ti (lower in r²SCAN than its usual form), antiferromagnetic δ-Mn (lower in r²SCAN than its usual form), ferromagnetic bcc Fe and fcc Al."]}, "run_times": {"relaxation_and_ground_state": ["The learned potential PET-OMat, first guess at the structure, which DFT may not use (4 atoms): 8 s on 4 vCPUs (AMD EPYC).", "r²SCAN single point, 4 runs (4 atoms, spin-polarised): from 8 s (8×8×8 k-mesh, light settings) to 15 s (6×6×6 k-mesh) on 4 vCPUs, summing to 50 s.", "r²SCAN relaxation (4 atoms, 9×9×9 k-mesh, spin-polarised, 6 steps): 11 s on 4 vCPUs (AMD EPYC).", "r²SCAN relaxation, 4 runs (spin-polarised): from 7 s (4 atoms, 16×16×16 k-mesh, 4 steps) to 28 s (16 atoms, 243 k-points, 7 steps) on 16 vCPUs (AMD EPYC), summing to 60 s.", "r²SCAN single point, 14 runs (spin-polarised): from 5 s (4 atoms, 8×8×8 k-mesh, light settings) to 54 s (16 atoms, 128 k-points, light settings) on 4 vCPUs, summing to 5.5 min.", "r²SCAN single point (16 atoms, 384 k-points, spin-polarised): 19 s on 16 vCPUs (AMD EPYC).", "r²SCAN single point with band energies, 2 runs (4 atoms, 16×16×16 k-mesh, spin-polarised): 22 s (bands at 12 k-points) and 29 s (bands at 132 k-points) on 4 vCPUs (Intel Xeon).", "Together these used 51 vCPU-minutes."]}}